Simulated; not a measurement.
{"formula": "SrPd2AuGe", "space_group": "P4/nmm", "property": "relaxed structure and formation energy", "method": {"name": "r²SCAN", "program": "dft", "known_error": "On alloys and other crystals with few anions or none in our tests, it missed measured formation enthalpies by 0.05 eV per atom and volumes by 1.5% on average. Its competing phases and elements may have used any of our builds. Put on one zero, their energies agreed within 0.13 meV per atom in nine of ten, but about one magnetic run in fifty ended in another state."}, "notes": ["A learned potential took the relaxation's first steps, and DFT finished it. No distortion of lower symmetry was looked for, except any that an order of spins or orbitals brings, so the crystal may be unstable against one.", "The values with spin–orbit coupling rest on a further run, with no atom moved. All the others leave it out.", "The hull is built from a list of measured and predicted phases of these elements, in the same method. Most of those were relaxed by a learned potential and then loosely by DFT, which in a few left the potential's cell as it was.", "In our tests the cohesive energies of 22 transition metals missed by 0.4 eV per atom on average, and a compound carries its elements' errors in proportion.", "The states at the Fermi level are averaged over about 0.1 eV.", "The formation energy is relative to fcc Sr (ferromagnetic in r²SCAN, unlike the real metal; the moments lower that metal by about 8 meV per Sr atom), fcc Pd (ferromagnetic in r²SCAN, unlike the real metal; the moments lower that metal by about 10 meV per Pd atom), fcc Au and diamond Ge.", "Our list of phases has no other structure of this formula, so none was compared."], "values": {"formation_energy_eV_per_atom": -0.663, "energy_above_hull_meV_per_atom": 43, "cohesive_energy_eV_per_atom": 4.12, "band_gap_eV": 0.0, "states_at_fermi_level_per_eV_per_atom": 0.38, "unenhanced_sommerfeld_coefficient_mJ_per_K2_per_mol_of_atoms": 0.89, "density_g_per_cm3": 9.35, "volume_Å3_per_atom": 20.25, "magnetic_order": "none", "formation_energy_with_spin_orbit_eV_per_atom": -0.664, "band_gap_with_spin_orbit_eV": 0.0, "states_at_fermi_level_with_spin_orbit_per_eV_per_atom": 0.39, "dimensions_of_bonding": 3, "is_polar": false, "nearest_neighbours_Å": {"Pd–Ge": 2.48, "Au–Ge": 2.51, "Sr–Au": 3.15}, "neighbours": {"Sr": "4 Au at 3.15 Å, 4 Ge at 3.36 Å and 8 Pd at 3.53 Å", "Pd": "2 Ge at 2.48 Å (180° apart), 2 Au at 2.80 Å, 4 Pd at 3.00 Å and 4 Sr at 3.53 Å", "Au": "1 Ge at 2.51 Å, 4 Pd at 2.80 Å and 4 Sr at 3.15 Å [1 more Ge at 3.13 Å]", "Ge": "4 Pd at 2.48 Å, 1 Au at 2.51 Å and 4 Sr at 3.36 Å [1 more Au at 3.13 Å]"}, "lowest_mixture_of_other_formulas": [{"formula": "SrPd5Ge3", "space_group": "Pnma", "share_of_atoms": 0.45, "formation_energy_eV_per_atom": -0.655, "structure_is_by_analogy": true}, {"formula": "SrAu2", "space_group": "Imma", "share_of_atoms": 0.3, "formation_energy_eV_per_atom": -0.793, "structure_is_from": "the Materials Project"}, {"formula": "SrPd3Ge", "space_group": "I4_1md", "share_of_atoms": 0.25, "formation_energy_eV_per_atom": -0.696, "structure_is_by_analogy": true}], "energy_above_that_mixture_meV_per_atom": 43}, "structure": {"origin_choice": 2, "cell": {"a": 5.99, "c": 5.642}, "sites": [["Sr", "2a", 0.75, 0.25, 0], ["Pd", "4e", 0, 0, 0.5], ["Au", "2c", 0.25, 0.25, 0.1751], ["Ge", "2c", 0.25, 0.25, 0.7302]], "relaxed_in": "r²SCAN", "before_relaxation": {"source": "a calculated one, made by putting other elements into a structure from the Materials Project or the Crystallography Open Database and relaxing it with the learned potential PET-OMat", "space_group": "P4/nmm", "origin_choice": 2, "cell": {"a": 6.08, "c": 5.641}, "sites": [["Sr", "2a", 0.75, 0.25, 0], ["Pd", "4e", 0, 0, 0.5], ["Au", "2c", 0.25, 0.25, 0.1752], ["Ge", "2c", 0.25, 0.25, 0.7299]]}}, "notes_on_the_results": {"notes": ["No lower state came from starting with parallel or opposed spins."]}, "run_times": {"relaxation_and_ground_state": ["r²SCAN single point, 9 runs (10 atoms): from 9 s (180 k-points, light settings) to 19 s (180 k-points, spin-polarised, light settings) on 4 vCPUs (AMD EPYC), summing to 2.0 min.", "r²SCAN single point, 4 runs (spin-polarised, light settings): from 10 s (10 atoms, 180 k-points) to 20 s (20 atoms, 5×5×5 k-mesh) on 16 vCPUs (AMD EPYC), summing to 60 s.", "r²SCAN relaxation (10 atoms, 180 k-points, 5 steps): 23 s on 4 vCPUs (AMD EPYC).", "r²SCAN single point with band energies (10 atoms, 250 k-points, bands at 125 k-points): 7 s on 16 vCPUs (AMD EPYC).", "r²SCAN single point with density of states (10 atoms, 5×5×5 k-mesh, 10×10×10 k-mesh for the density of states): 27 s on 4 vCPUs (AMD EPYC).", "r²SCAN+SOC single point with density of states (10 atoms, 5×5×5 k-mesh, 10×10×10 k-mesh for the density of states): 32 s on 16 vCPUs (AMD EPYC).", "Together these used 38 vCPU-minutes."]}}